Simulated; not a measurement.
{"formula": "Ca2LaRu", "space_group": "Cmcm", "property": "plasma frequency and Fermi velocity", "method": {"name": "r²SCAN+rVV10", "program": "The DFT code and BoltzTraP2 26.3.1", "known_error": "In our tests on 28 metals, its plasma frequencies missed the measured ones by 13% in the median and were mostly too high, most of all in the magnets Fe and FeSn, at 1.7 and 2.6 times the measured."}, "notes": ["BoltzTraP2 interpolated the bands from 396 irreducible k-points. The sums over the Fermi surface are at 300 K, without spin–orbit coupling. The plasma frequency is Drude's, unscreened. All electrons are taken to have one mean free path λ, which isn't calculated. Correlations that make electrons heavier are left out."], "caution": "The crystal's structure or ground state is in some doubt; see the notes after the results.", "values": {"plasma_frequency_eV": 2.69, "rms_fermi_velocity_1e5_m_per_s": 3.57, "resistivity_times_mean_free_path_1e-16_ohm_m2": 26.5, "lowest_plasma_frequency_eV": 2.4, "highest_plasma_frequency_eV": 2.92, "resistivity_times_mean_free_path_along_best_axis_1e-16_ohm_m2": 21.4, "resistivity_times_mean_free_path_along_worst_axis_1e-16_ohm_m2": 35.0}, "structure": {"cell": {"a": 3.918, "b": 12.928, "c": 9.835}, "sites": [["Ca", "8f", 0, 0.1487, 0.0736], ["La", "4c", 0, 0.4041, 0.25], ["Ru", "4c", 0, 0.7791, 0.25]], "relaxed_in": "r²SCAN+rVV10", "starting_structure": "a calculated one from the Open Quantum Materials Database"}, "ground_state": {"method": "r²SCAN+rVV10", "program": "dft", "energy_above_hull_meV_per_atom": 29, "magnetic_order": "none"}, "notes_on_the_results": {"notes": ["The plasma frequency is 2.92 eV along a, 2.74 along c and 2.40 along b, with a root mean square of 2.69. On their own k-mesh, these sums have 0.68 states per eV and atom at the Fermi level.", "The resistivity times λ is 21.4 × 10⁻¹⁶ Ω m² along a, 26.3 along c and 35.0 along b, with a harmonic mean of 26.5.", "The remaining notes are on the crystal's structure and ground state.", "The crystal lies 29 meV per atom above another structure of this formula, one from Alexandria in space group Pnma."]}, "run_times": {"this_property": ["r²SCAN+rVV10 single point with band energies, 5 runs (8 atoms, 180 k-points): from 9 s (bands at 168 k-points) to 16 s (bands at 396 k-points) on 16 vCPUs (AMD EPYC), summing to 65 s.", "BoltzTraP2, band interpolation and Boltzmann transport, 3 runs (8 atoms, 6 bands): from 2 s (66 irreducible k-points) to 3 s (396 irreducible k-points) on 4 vCPUs, summing to 8 s.", "Together these used 18 vCPU-minutes."]}}